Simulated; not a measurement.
{"formula": "LiPrGe", "space_group": "P-62m", "property": "electric field gradients and quadrupole couplings", "method": {"name": "r²SCAN", "program": "our DFT code", "known_error": "In our tests on 74 crystals, 83 quadrupole couplings of various elements lay typically 10% from the measured ones, and within 25% four times in five, though small ones can be far off."}, "notes": ["The gradients are for atoms at rest. Vzz is the tensor's principal value of largest size. A coupling is the size of eQVzz/h, for the isotope's tabulated quadrupole moment Q (Stone, IAEA, INDC(NDS)-0833, 2021). A site's number counts its element's sites in the structure's order.", "In our tests on five metals of lanthanides with 4f in the core, each relaxed in both codes, our DFT code's and VASP's gradients at atoms other than the lanthanide and Pt differed by up to a quarter, and small ones and their asymmetries by more.", "Any hyperfine field from the 4f moments of Pr is left out.", "The remaining notes are on the crystal's structure and ground state.", "Pr is calculated as trivalent, with its 4f electrons held in the core, so their moment and levels are left out. Its PAW file is pslibrary's, regenerated with an added f projector that was set by agreement with VASP."], "caution": "Some of these results are doubtful; see the notes after them.", "values": {"sites": {"Li": {"Vzz_1e21_V_per_m2": 0.05, "asymmetry": 0.51, "Vzz_axis": "at right angles to c", "isotope": "7Li", "quadrupole_coupling_size_MHz": 0.048, "highest_NQR_line_MHz": 0.025}, "Pr": {"Vzz_1e21_V_per_m2": null}, "Ge1": {"Vzz_1e21_V_per_m2": -2.4, "asymmetry": 0.0, "isotope": "73Ge", "quadrupole_coupling_size_MHz": 11.4, "highest_NQR_line_MHz": 1.9}, "Ge2": {"Vzz_1e21_V_per_m2": -1.8, "asymmetry": 0.0, "isotope": "73Ge", "quadrupole_coupling_size_MHz": 8.53, "highest_NQR_line_MHz": 1.42}}}, "structure": {"cell": {"a": 7.377, "c": 4.382}, "sites": [["Li", "3f", 0.2325, 0, 0], ["Pr", "3g", 0.5831, 0, 0.5], ["Ge", "1b", 0, 0, 0.5], ["Ge", "2c", "1/3", "2/3", 0]], "relaxed_in": "r²SCAN", "starting_structure": "a calculated one from the Materials Project"}, "ground_state": {"method": "r²SCAN", "program": "our DFT code", "energy_above_hull_meV_per_atom": 0, "magnetic_order_without_4f_moments": "none"}, "notes_on_the_results": {"notes": ["In 10²¹ V/m², Vzz comes out as +13.4 (asymmetry 0.29) at Pr. That isn't given as a value, since the 4f electrons are frozen as a round shell, which leaves out their own gradient.", "At Ge1 and Ge2, a coarser mesh of k-points may change the gradient by up to a quarter, or by 0.04 × 10²¹ V/m² where it is small.", "The remaining notes are on the crystal's structure and ground state.", "The ground state's bands, in r²SCAN, touch or overlap only slightly, and that functional can close a real gap."]}, "run_times": {"this_property": ["Our DFT code, r²SCAN single point with electric field gradients (9 atoms, 2,299 k-points): 18 s on 16 vCPUs (AMD EPYC).", "Our DFT code, r²SCAN single point with electric field gradients (9 atoms, 1,215 k-points): 26 s on 4 vCPUs (AMD EPYC).", "Together these used 6.5 vCPU-minutes."]}}